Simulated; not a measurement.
{"formula": "MgFeSi2O6", "space_group": "C2/c", "property": "magnetic ground state among collinear orders", "method": {"name": "r²SCAN+U (U = 2.5 eV on Fe)", "program": "dft", "known_error": "On oxides and halides with a U in our tests, it told rightly whether a magnet has a net moment or is an antiferromagnet in 158 of 184, missed measured ordered moments by 0.3 μB on average, and gave an order to 10 of 11 that really have none. Its competing phases and elements may have used one too. Put on one zero, their energies agreed within 0.13 meV per atom in nine of ten, but about one magnetic run in fifty ended in another state."}, "notes": ["The moments are spins alone, and a site's is that within a sphere whose radius is about 0.4 of its atom's shortest bond.", "A label such as O2 counts that element's sites, in the structure's order.", "In our tests on oxides, the gap in r²SCAN with a U missed measured ones by 0.5 eV on average, and was about as often too wide as too narrow."], "caution": "Some of these results are doubtful; see the notes after them.", "values": {"magnetic_order": "antiferromagnetic", "kind_of_order_is_decided_in_this_method": true, "net_moment_μB_per_formula_unit": 0.0, "site_moments_μB": {"Fe": [3.47, -3.47], "O2": [0.04, -0.04]}, "list_of_orders": [{"order": "the ground state's order (spins opposed in none of the Fe–Fe pairs at 3.18 Å and all at 5.46 Å)", "energy_meV_per_magnetic_atom": -0.9}, {"order": "spins opposed in none of the Fe–Fe pairs at 3.18 Å and half at 5.46 Å", "energy_meV_per_magnetic_atom": -0.5}, {"order": "parallel spins", "energy_meV_per_magnetic_atom": 0}, {"order": "spins opposed in 1/4 of the Fe–Fe pairs at 3.18 Å and half at 5.46 Å", "energy_meV_per_magnetic_atom": 1.2}, {"order": "spins opposed in all of the Fe–Fe pairs at 3.18 Å and none at 5.46 Å", "energy_meV_per_magnetic_atom": 6.5}]}, "structure": {"cell": {"a": 10.073, "b": 8.881, "c": 5.358, "beta": 112.02}, "sites": [["Mg", "4e", 0, 0.2614, 0.25], ["Fe", "4e", 0, 0.9031, 0.25], ["Si", "8f", 0.2063, 0.4117, 0.6959], ["O", "8f", 0.1184, 0.2582, 0.6494], ["O", "8f", 0.121, 0.096, 0.1765], ["O", "8f", 0.1523, 0.5288, 0.8779]], "relaxed_in": "r²SCAN+U (U = 2.5 eV on Fe)", "starting_structure": "a calculated one from the Materials Project"}, "ground_state": {"method": "r²SCAN+U", "program": "dft", "energy_above_hull_meV_per_atom": 32}, "notes_on_the_results": {"notes": ["By their coarse meshes of k-points, the list's energies can be several meV off.", "The crystal's relaxation moved far from the starting structure.", "The crystal lies 32 meV per atom above another structure of this formula, one from the Materials Project in space group Pbca.", "Spins are parallel out to 5.36 Å, and opposed in all of the Fe–Fe pairs at 5.46 Å and in all at 6.71 Å. The spins form alternating (100) layers, 4.7 Å apart.", "This is the lowest state found from 12 collinear starts. The list's distances and energies, per Fe, are from rougher runs with fewer k-points, on the structure relaxed from parallel spins. With the full k-points, and relaxed only where that promised a gain, this state lies 0.9 meV per Fe below parallel spins. Relaxing this order promised next to no gain, so its structure is the one to which the parallel start relaxed. The list leaves out further states, from +2.8 up.", "The electrons with a U may settle in several states, and this is the lowest that a search found in this cell."]}}